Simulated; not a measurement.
{"formula": "CaTa2O6", "space_group": "Pnma", "property": "the electronic and static permittivities, Born charges and optical vibrations at Γ", "method": {"name": "the dielectric response, starting from the crystal as relaxed in r²SCANh", "program": "our DFT code", "run_in": "r²SCANh", "by_quantity": ["birefringence: r²SCANh, of the electrons alone, at long wavelengths; in size", "refractive index: r²SCANh, of the electrons alone, at long wavelengths"], "in_general": "Perturbation theory gives the electronic permittivity and, except in most magnets, the Born charges. Where it can't take the ground state's functional, another stands in. Harmonic vibrations give the ions' part. Against measurements, r²SCAN's electronic permittivity was typically 5% off (HSE06's 2%), at worst 31% high or 66% low, and the top frequency 3%. Across 120 crystals, r²SCAN's static permittivity was typically 4% off below 20, and 21% above. Our DFT code gives the electrons' response and force constants. A repeat uses VASP. Our own scripts take slopes where runs give only forces or Berry phases, impose symmetry and sum rules, find the modes, and apply Gonze and Lee's formulas.", "caveats": ["Our DFT code calculated the response to a field and the vibrations at Γ by perturbation theory in r²SCANh, for the relaxed crystal. The force constants come from a coarser k-mesh than usual, and are corrected by the change that r²SCAN shows between the two. The field's k-mesh was a little too coarse. So the response is corrected by two thirds of the change that r²SCAN shows from that mesh to a converged one, since HSE06's electronic permittivity changed by about that share in our tests."]}, "values": {"electronic_permittivity": 4.33, "static_permittivity": 38.5, "refractive_index": 2.081, "birefringence": 0.163, "lowest_optical_vibration_at_Γ_in_cm⁻¹": 49, "highest_vibration_at_Γ_without_the_longitudinal_shift_in_cm⁻¹": 921, "highest_vibration_at_Γ_with_the_longitudinal_shift_in_cm⁻¹": 921}, "structure": {"cell": {"a": 11.071, "b": 7.491, "c": 5.356}, "sites": [["Ca", "4c", 0.0417, 0.25, 0.0416], ["Ta", "8d", 0.1411, 0.5056, 0.5379], ["O", "4c", 0.1447, 0.25, 0.4481], ["O", "4c", 0.3779, 0.25, 0.1623], ["O", "8d", 0.0239, 0.5404, 0.2716], ["O", "8d", 0.2125, 0.0608, 0.8698]], "relaxed_in": "r²SCANh", "starting_structure": "a measured one from the Crystallography Open Database"}, "notes_on_the_results": {"notes": ["Our DFT code calculated the response to a field and the vibrations at Γ by perturbation theory in r²SCANh, for the relaxed crystal. The force constants come from a coarser k-mesh than usual, and are corrected by the change that r²SCAN shows between the two. The field's k-mesh was a little too coarse. So the response is corrected by two thirds of the change that r²SCAN shows from that mesh to a converged one, since HSE06's electronic permittivity changed by about that share in our tests. Uncorrected, its mean is 4.29.", "Electronic permittivity ε∞, with the ions held: 4.44 along a, 4.61 along b and 3.94 along c, with a mean of 4.33. Well below the gap and above the vibrations, the mean gives a refractive index of 2.081, and the birefringence is 0.163.", "Born charges in e, as means over directions: Ca +2.60 (principal values +2.28, +2.39 and +3.12), Ta +6.87 (principal values +5.38, +7.37 and +7.85), O1 −2.90 (principal values −5.86, −1.59 and −1.26), O2 −2.88 (principal values −5.55, −1.76 and −1.33), O3 −2.54 (principal values −3.72, −2.21 and −1.68), O4 −2.73 (principal values −5.23, −1.78 and −1.19).", "Static permittivity, with the ions free and the cell held: 40.4 along a, 60.0 along b and 15.2 along c, with a mean of 38.5. Of the 34.2 that the ions add to the mean, 11.0 comes from the vibration at 128 cm⁻¹ (kinetic energy 61% Ta and 29% O), 5.13 from that at 209 cm⁻¹ (57% O and 41% Ca) and 5.04 from that at 215 cm⁻¹ (69% O and 25% Ca). The lowest vibration that adds 0.1 or more is at 109 cm⁻¹ (64% Ta, 22% O and 14% Ca), and adds 3.84. The polar vibrations' mean frequency, weighted by what each adds and taken over inverse squares, is 159 cm⁻¹.", "Optical vibrations at Γ, without the longitudinal shift, run from 49 to 921 cm⁻¹, and number 105. The lowest one's kinetic energy is 93% Ta, and the highest one's 99% O. With the field that a long polar wave brings, the polar vibrations reach 908 cm⁻¹ at most, so the highest frequency is still the 921 of one that isn't polar."]}, "run_times": {"this_calculation": ["Our DFT code, r²SCANh DFPT Γ-point phonons with their ground state (36 atoms, 12 k-points): 22 min on 32 vCPUs (AMD EPYC).", "Our DFT code, r²SCAN DFPT Γ-point phonons with their ground state, 2 runs (36 atoms): 4.8 min (12 k-points) and 6.1 min (24 k-points) on 16 vCPUs (AMD EPYC).", "Our DFT code, r²SCANh single point (36 atoms, 8 k-points): 57 s on 16 vCPUs (AMD EPYC).", "Our DFT code, r²SCANh DFPT permittivity and Born charges with their ground state (36 atoms, 8 k-points): 12 min on 16 vCPUs (Intel Xeon).", "Our DFT code, r²SCAN DFPT permittivity and Born charges with their ground state, 2 runs (36 atoms): 1.7 min (8 k-points) and 5.6 min (24 k-points, 128-point k-mesh for the field's response in a reduced basis) on 16 vCPUs.", "Together these used 20 vCPU-hours."]}}